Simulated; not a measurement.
{"material": "amorphous Ho₀.₈Mg₀.₂O₁.₄ on InGaP₂", "family": "amorphous insulators on silicon, germanium and other cubic channels", "design": {"channel": "InGaP2", "host": "Ho", "guest": "Mg", "share": 0.2, "nitrogen": 0}, "what": "one cell of amorphous Ho₀.₈Mg₀.₂O₁.₄", "formula": "Ho32Mg8O56", "method": "Quenched from the melt with the learned potential PET-MAD, which also gave the vibrations, and relaxed with its cell in r²SCAN (our DFT code). The gap with vibrations is from one snapshot, so its difference from the gap at rest is noisy. A gap is at Γ. It passes over one filled level for every 20 anions, and up to as many empty ones that are spread over fewer than ten atoms. The optical permittivity is from r²SCAN in VASP.", "check_against_measurements": {"summary": "This method failed its check, against internal photoemission from one group on 12 channels and photoemission from seven groups on silicon. Between channels, a change in the insulator's conduction edge over the channel's valence edge was 0.68 eV off (root mean square), where 0.5 was allowed and predicting no change gives 0.70. A change of insulator was 0.69 eV off for electrons, against 0.64, and 0.87 for holes, against 0.92. Without silica, both were about twice as far off as predicting no change. Against internal photoemission, the conduction edges of insulators other than silica lay 0.5 eV too low on silicon, on average, and 0.5 eV too high on germanium. Barriers for holes were 0.7 eV too high on average, and Al₂O₃'s and HfO₂'s on silicon 0.9 to 2.3 eV too high. Nine of the alloy channels weren't compared, SiGe among them. The channel's gap, which the barrier for electrons subtracts, is unchecked, as are the density, the permittivity and the bonds.", "properties": {}}, "known_limit": "Where our DFT code holds a lanthanide's 4f shell in the core, it uses pslibrary's PAW files with an added f projector. That projector was set by agreement with VASP, so a repeat in VASP isn't wholly independent.", "caveats": ["The learned potential treated Ho as Y. DFT has Ho with its 4f shell in the core, so the edges leave out any 4f levels.", "By our own rule, a cell is partly crystallised if its cations' strongest Bragg peak is over half a perfect crystal's. Glassy ones have 0.15 to 0.4 of it, and some lie between.", "The hybrid's gaps of these glasses can miss those of real films by about 2 eV either way. Silica's is 9.9 eV against a measured 8.9 (Afanas'ev and Stesmans, 2000)."], "quench_ps": 14.1, "partly_crystallised": false, "density_g_cm3": 7.63, "optical_permittivity_zz": 3.623, "gap_ev": {"r2scan": 3.928, "hse06": 4.914, "dielectric_dependent_pbe0": 5.882, "dielectric_dependent_pbe0_with_vibrations": 5.748}, "cations": {"Ho": {"anions_around": 5.969, "median_bond_angstrom": 2.256}, "Mg": {"anions_around": 4.625, "median_bond_angstrom": 2.005}}, "largest_force_left_ev_angstrom": 0.009, "structure_from_learned_potential": {"lattice_angstrom": [[11.283, 0.0, 0.0], [0.0, 11.283, 0.0], [0.0, 0.0, 11.283]], "sites_fractional": [["O", 0.3924, 0.3296, 0.3553], ["O", 0.7717, 0.0658, 0.7723], ["Ho", 0.4963, 0.8738, 0.6069], ["Ho", 0.1896, 0.0802, 0.2001], ["O", 0.7025, 0.8296, 0.913], ["Mg", 0.7137, 0.2845, 0.3024], ["Mg", 0.2052, 0.7175, 0.4769], ["O", 0.5462, 0.8671, 0.2411], ["Ho", 0.6308, 0.0823, 0.9085], ["Ho", 0.401, 0.2147, 0.7079], ["O", 0.4943, 0.5263, 0.6588], ["Ho", 0.6921, 0.5449, 0.2819], ["O", 0.2167, 0.9877, 0.0012], ["Ho", 0.0869, 0.8376, 0.0537], ["Mg", 0.3583, 0.1103, 0.9602], ["O", 0.9135, 0.6108, 0.5844], ["Ho", 0.9566, 0.2487, 0.3815], ["O", 0.1994, 0.8791, 0.2559], ["O", 0.0628, 0.3604, 0.5111], ["O", 0.8335, 0.467, 0.9737], ["Ho", 0.2183, 0.9912, 0.5705], ["O", 0.1692, 0.9238, 0.7456], ["Mg", 0.6869, 0.2973, 0.5696], ["Ho", 0.2287, 0.3472, 0.012], ["Ho", 0.3177, 0.5611, 0.7261], ["O", 0.2992, 0.3972, 0.6092], ["Ho", 0.0465, 0.5562, 0.9238], ["O", 0.5012, 0.5756, 0.3279], ["O", 0.6666, 0.4097, 0.4291], ["O", 0.1216, 0.6056, 0.3766], ["Mg", 0.4778, 0.1482, 0.4315], ["O", 0.3133, 0.083, 0.3708], ["Ho", 0.1334, 0.3224, 0.7012], ["Ho", 0.8819, 0.0491, 0.5869], ["Ho", 0.6733, 0.9994, 0.3029], ["Mg", 0.056, 0.5339, 0.5236], ["O", 0.6897, 0.0044, 0.0918], ["Ho", 0.4691, 0.291, 0.1883], ["O", 0.1564, 0.7255, 0.8962], ["O", 0.0719, 0.4452, 0.086], ["Ho", 0.8239, 0.5238, 0.7311], ["Ho", 0.8721, 0.0629, 0.0716], ["Ho", 0.5664, 0.8459, 0.0537], ["Ho", 0.3215, 0.848, 0.8777], ["O", 0.0383, 0.0716, 0.4536], ["O", 0.2086, 0.4581, 0.8533], ["O", 0.5197, 0.2531, 0.5636], ["O", 0.3898, 0.754, 0.0414], ["O", 0.7298, 0.349, 0.7324], ["O", 0.7528, 0.227, 0.9748], ["O", 0.3943, 0.4358, 0.0692], ["O", 0.7982, 0.1947, 0.4871], ["O", 0.8768, 0.4186, 0.2758], ["O", 0.8247, 0.9292, 0.4172], ["Ho", 0.8689, 0.2465, 0.8171], ["Ho", 0.0498, 0.7661, 0.7086], ["O", 0.6648, 0.5683, 0.8524], ["O", 0.8423, 0.1836, 0.2266], ["Ho", 0.0991, 0.0668, 0.8606], ["O", 0.9773, 0.4148, 0.7782], ["O", 0.1689, 0.6281, 0.6257], ["O", 0.9956, 0.1987, 0.9817], ["O", 0.4022, 0.02, 0.6877], ["Mg", 0.5719, 0.6546, 0.7391], ["Mg", 0.8267, 0.8974, 0.8182], ["O", 0.5372, 0.9827, 0.45], ["O", 0.421, 0.7422, 0.7539], ["O", 0.9712, 0.6827, 0.0835], ["O", 0.8872, 0.8678, 0.6604], ["O", 0.505, 0.2299, 0.89], ["O", 0.6459, 0.3829, 0.1554], ["O", 0.3394, 0.8269, 0.4995], ["O", 0.2442, 0.2095, 0.8569], ["O", 0.647, 0.7468, 0.6135], ["O", 0.2362, 0.1775, 0.6018], ["Ho", 0.899, 0.3371, 0.0976], ["Ho", 0.012, 0.9064, 0.357], ["O", 0.4676, 0.9773, 0.9428], ["O", 0.3219, 0.1927, 0.1055], ["O", 0.5827, 0.1704, 0.2943], ["Ho", 0.4813, 0.4488, 0.4856], ["O", 0.005, 0.1568, 0.7114], ["Ho", 0.806, 0.7532, 0.5124], ["Ho", 0.4415, 0.6044, 0.1464], ["Ho", 0.64, 0.3915, 0.9423], ["Ho", 0.9927, 0.5742, 0.2459], ["O", 0.9606, 0.9366, 0.9328], ["O", 0.1183, 0.2418, 0.2734], ["O", 0.0079, 0.9806, 0.1761], ["O", 0.6288, 0.6475, 0.1094], ["Ho", 0.7827, 0.6651, 0.9827], ["O", 0.0906, 0.8392, 0.5184], ["O", 0.8363, 0.6701, 0.3295], ["Ho", 0.2301, 0.2751, 0.4346], ["Ho", 0.3841, 0.9015, 0.3301], ["O", 0.9135, 0.6699, 0.8308]]}, "structure_after_r2scan": {"lattice_angstrom": [[11.216, -0.355, -0.164], [-0.355, 11.15, -0.261], [-0.164, -0.261, 11.102]], "sites_fractional": [["O", 0.3976, 0.3327, 0.3622], ["O", 0.7668, 0.0581, 0.7568], ["Ho", 0.4898, 0.886, 0.6084], ["Ho", 0.183, 0.0873, 0.2004], ["O", 0.6868, 0.8121, 0.8941], ["Mg", 0.7152, 0.2755, 0.2995], ["Mg", 0.1953, 0.7133, 0.4833], ["O", 0.5177, 0.8422, 0.2379], ["Ho", 0.6042, 0.0943, 0.859], ["Ho", 0.4021, 0.2361, 0.7086], ["O", 0.4993, 0.5479, 0.6635], ["Ho", 0.7174, 0.5404, 0.2809], ["O", 0.2177, 0.9928, 0.9985], ["Ho", 0.0827, 0.8435, 0.0517], ["Mg", 0.3585, 0.1221, 0.9637], ["O", 0.9031, 0.6003, 0.5843], ["Ho", 0.9577, 0.2351, 0.3798], ["O", 0.1807, 0.8656, 0.24], ["O", 0.0602, 0.3495, 0.5208], ["O", 0.8412, 0.4659, 0.9762], ["Ho", 0.1853, 0.9904, 0.5466], ["O", 0.174, 0.9288, 0.7331], ["Mg", 0.6879, 0.283, 0.563], ["Ho", 0.2335, 0.3585, 0.017], ["Ho", 0.3214, 0.5707, 0.7287], ["O", 0.3006, 0.3997, 0.6176], ["Ho", 0.0478, 0.5551, 0.9242], ["O", 0.5367, 0.5739, 0.3376], ["O", 0.683, 0.4073, 0.4336], ["O", 0.1406, 0.5756, 0.3849], ["Mg", 0.467, 0.1562, 0.4211], ["O", 0.2969, 0.0832, 0.3677], ["Ho", 0.1336, 0.3203, 0.7081], ["Ho", 0.8719, 0.0419, 0.5805], ["Ho", 0.6604, 0.9911, 0.3168], ["Mg", 0.0462, 0.5231, 0.5258], ["O", 0.7238, 0.9481, 0.1372], ["Ho", 0.4713, 0.3063, 0.1922], ["O", 0.1538, 0.733, 0.8949], ["O", 0.0794, 0.4518, 0.0883], ["Ho", 0.8197, 0.5109, 0.7321], ["Ho", 0.8632, 0.0555, 0.0671], ["Ho", 0.5718, 0.8521, 0.0477], ["Ho", 0.321, 0.8493, 0.8866], ["O", 0.0243, 0.0588, 0.4472], ["O", 0.2123, 0.4649, 0.8569], ["O", 0.5163, 0.2635, 0.5606], ["O", 0.4024, 0.741, 0.0204], ["O", 0.7259, 0.3292, 0.7346], ["O", 0.7484, 0.2136, 0.9702], ["O", 0.3971, 0.4517, 0.0895], ["O", 0.785, 0.176, 0.47], ["O", 0.8919, 0.4252, 0.279], ["O", 0.8063, 0.9167, 0.4227], ["Ho", 0.8695, 0.2384, 0.8187], ["Ho", 0.0469, 0.7626, 0.712], ["O", 0.6715, 0.5623, 0.8516], ["O", 0.8428, 0.1876, 0.2177], ["Ho", 0.0973, 0.0643, 0.8567], ["O", 0.9763, 0.4113, 0.7776], ["O", 0.1645, 0.6287, 0.6337], ["O", 0.9979, 0.1995, 0.9797], ["O", 0.4683, 0.052, 0.7162], ["Mg", 0.5846, 0.6844, 0.7592], ["Mg", 0.8123, 0.8938, 0.806], ["O", 0.5162, 0.9897, 0.4467], ["O", 0.4195, 0.7613, 0.75], ["O", 0.9759, 0.6822, 0.0838], ["O", 0.8937, 0.8655, 0.6587], ["O", 0.4992, 0.2498, 0.8961], ["O", 0.6596, 0.3799, 0.1567], ["O", 0.3205, 0.8412, 0.4986], ["O", 0.2432, 0.2146, 0.8567], ["O", 0.6451, 0.7767, 0.619], ["O", 0.2412, 0.173, 0.6008], ["Ho", 0.9048, 0.3349, 0.0982], ["Ho", 0.9774, 0.8798, 0.3357], ["O", 0.4749, 0.9916, 0.9644], ["O", 0.3167, 0.2063, 0.1099], ["O", 0.5731, 0.1637, 0.2815], ["Ho", 0.5036, 0.4569, 0.4911], ["O", 0.0036, 0.1518, 0.7092], ["Ho", 0.8031, 0.7472, 0.5201], ["Ho", 0.463, 0.6267, 0.164], ["Ho", 0.6481, 0.3924, 0.9508], ["Ho", 0.0154, 0.5744, 0.2436], ["O", 0.9528, 0.933, 0.9255], ["O", 0.1176, 0.2463, 0.2784], ["O", 0.0027, 0.9868, 0.1733], ["O", 0.6457, 0.6406, 0.1138], ["Ho", 0.7901, 0.6696, 0.9844], ["O", 0.0662, 0.822, 0.4985], ["O", 0.8686, 0.686, 0.3271], ["Ho", 0.2329, 0.2872, 0.4437], ["Ho", 0.3638, 0.9027, 0.3254], ["O", 0.9153, 0.6645, 0.8307]]}, "run_times": ["r²SCAN and HSE06 on the channel's crystal in our DFT code (8 atoms): 85 s on 16 vCPUs (Intel Xeon).", "melt, quench and vibrations of the glass with PET-MAD, 6 runs (96 atoms): 2,097 to 2,269 s each on 4 vCPUs (AMD EPYC).", "r²SCAN relaxation of the glass in our DFT code, 6 runs (96 atoms): 159 to 486 s each on 16 vCPUs (AMD EPYC, Intel Xeon).", "levels of the glass in our DFT code, once with HSE06 and twice with dielectric-dependent PBE0, 6 runs (96 atoms): 196 to 434 s each on 16 vCPUs (AMD EPYC, Intel Xeon).", "melt and quench of the insulator on the channel with PET-MAD, 10 runs (232 atoms): 921 to 1,256 s each on 16 vCPUs (AMD EPYC).", "r²SCAN relaxation of the stack in our DFT code, 10 runs (232 atoms): 219 to 548 s each on 16 vCPUs (AMD EPYC, Intel Xeon)."]}